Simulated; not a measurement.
{"formula": "NiGa2S4", "space_group": "P-3m1", "property": "altermagnetism and spin splitting", "method": {"name": "r²SCAN+rVV10", "program": "dft", "known_error": "Its classing of a given order agreed with a second analysis for all 137 antiferromagnets in our tests, so it is as sure as the calculated order and structure."}, "notes": ["These values belong to the calculated collinear order, which may well not be the real one, and another order would have others.", "The remaining notes are on the crystal's structure and ground state.", "Without a U, the gap in r²SCAN+rVV10 of a compound with moments on an open d shell can be several times too narrow.", "r²SCAN+rVV10 can choose the wrong magnetic order, or give one to a crystal that really has none."], "caution": "The crystal's structure or ground state is in some doubt; see the notes after the results.", "values": {"is_altermagnet": false, "largest_spin_moment_within_a_sphere_μB": 1.41}, "structure": {"cell": {"a": 3.612, "c": 12.022}, "sites": [["Ni", "1a", 0, 0, 0], ["Ga", "2d", "1/3", "2/3", 0.2818], ["S", "2d", "1/3", "2/3", 0.0991], ["S", "2d", "1/3", "2/3", 0.6327]], "relaxed_in": "r²SCAN+rVV10", "starting_structure": "a calculated one from the Materials Project"}, "ground_state": {"method": "r²SCAN+rVV10", "program": "dft", "energy_above_hull_meV_per_atom": 0, "magnetic_order": "antiferromagnetic"}, "notes_on_the_results": {"notes": ["In the calculated order, spins are opposed in 1/3 of the Ni–Ni pairs at 3.61 Å. The real crystal's pattern can be another.", "It isn't an altermagnet, since a translation takes one spin's atoms to the other's, which makes the two spins' bands the same at every k-point. None of the orders that were searched is one.", "The remaining notes are on the crystal's structure and ground state.", "Learned potentials relaxed some other structures of this formula and put them higher, and DFT didn't calculate them, so one may still be lower.", "In rougher runs, whose k-points may differ, another magnetic order has nearly the lowest one's energy, and a gap in r²SCAN+rVV10 that is about 0.4 eV wider.", "In its magnetic order, a distortion shifts atoms by up to 0.02 Å, which is averaged out in the structure that is given."]}}